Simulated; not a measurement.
{"formula": "Na2PaUS6", "space_group": "P2_1/c", "property": "effective masses", "method": {"name": "r²SCAN without spin–orbit coupling or phonons, as the bare bands' conductivity masses, averaged over each edge's carriers at 300 K", "program": "The DFT code and BoltzTraP2 26.3.1"}, "notes": ["A carrier's mass is the harmonic mean over directions.", "The distance to the next band is the least at one k-point, among the states within 0.1 eV of the edge.", "The moments are held in their order, which a real crystal may have lost at 300 K. Another order, even of nearly the same energy, can halve or double a heavy mass.", "Values are capped at 50 mₑ. A heavier mass is only rough, and the interpolation's noise can make it far too light.", "In reality an actinide's 5f bands are much changed by spin–orbit coupling and by correlation, which are left out, so the figures for any edge that is made of them are only a rough guide.", "The remaining notes are on the crystal's structure and ground state.", "Few compounds of Pa have been made, so a missing competing phase is likelier than usual.", "A partly filled 5f shell has several states in r²SCAN, and a calculation can end in one that is up to 0.1 eV per atom above the lowest, with another gap and another ranking of the magnetic orders.", "The ground state's moments on uranium are the spins alone, without the orbital moments that spin–orbit coupling brings. The real moments on uranium, and their order, may be quite different, or they may vanish.", "r²SCAN puts the filled 5f levels of uranium too high and the empty ones too low, so the real gap may be much wider than r²SCAN's.", "With spin–orbit coupling a gap in r²SCAN is usually too narrow, so it needn't be nearer the real one than the gap without.", "r²SCAN can choose the wrong magnetic order, or give one to a crystal that really has none."], "caution": "Some of these results are doubtful; see the notes after them.", "structure": {"cell": {"a": 6.788, "b": 7.24, "c": 12.044, "beta": 124.16}, "sites": [["Na", "4e", 0.2756, 0.0788, 0.7506], ["Pa", "2a", 0, 0, 0], ["U", "2d", 0.5, 0, 0.5], ["S", "4e", 0.1333, 0.0376, 0.2512], ["S", "4e", 0.2507, 0.6924, 0.0626], ["S", "4e", 0.3766, 0.1942, 0.0623]], "relaxed_in": "r²SCAN", "starting_structure": "a calculated one from the Alexandria database"}, "values": {"electron_mass_mₑ": 6.7, "electron_masses_by_direction_mₑ": {"at 21° from the normal to the bc plane": 4.1, "along b": 5.2, "at 2° from [10−1]": "over 50"}, "electron_density_of_states_mass_mₑ": 8.5, "effective_density_of_conduction_states_at_300_K_per_cm3": 6.2e+20, "distance_to_the_next_conduction_band_of_its_spin_eV": 0.0, "hole_mass_mₑ": "over 50", "hole_masses_by_direction_mₑ": {"at 16° from the normal to the bc plane": "over 50", "along b": "over 50", "at 16° from c": "over 50"}, "hole_density_of_states_mass_mₑ": 26, "effective_density_of_valence_states_at_300_K_per_cm3": 3.4e+21, "distance_to_the_next_valence_band_of_its_spin_eV": 0.0}, "ground_state": {"method": "r²SCAN", "program": "dft", "energy_above_hull_meV_per_atom": 52, "magnetic_order": "antiferromagnetic"}, "notes_on_the_results": {"notes": ["Electrons: 4.12 mₑ at 21° from the normal to the bc plane, 5.21 along b and 84 at 2° from [10−1], with a harmonic mean of 6.71. Their density-of-states mass, with all bands and valleys, is 8.51 mₑ. Two bands of one spin meet at the edge, to within 5 meV.", "Holes: 3000 mₑ at 16° from the normal to the bc plane, 4200 along b and 6500 at 16° from c, with a harmonic mean of 4100. Their density-of-states mass, with all bands and valleys, is 26.5 mₑ. At the edge's own wavevector, the next band of its spin lies 0.01 eV lower. Among the states within 0.1 eV of the edge, that vertical distance falls to zero.", "The gap of these bands, 1.26 eV, is well under HSE06's, 2.23, so their edges may be other states than the real ones, or have other shapes.", "The magnetic cell is twice as large as the crystal's primitive cell. That folds the bands, so the next band can be the same one, brought from another wavevector.", "The remaining notes are on the crystal's structure and ground state.", "The ground state's band edges weren't searched for again with spin–orbit coupling, so its gap with that may be too wide."], "on_the_method": {"known_error": "We have no test on magnets or on bands as narrow as its electrons' and holes', whose masses depend strongly on the functional, and whose real carriers often hop as small polarons."}}, "run_times": {"this_property": ["r²SCAN single point with band energies, 8 runs (40 atoms, 45 k-points, spin-polarised): from 1.9 min (bands at 20 k-points) to 7.8 min (bands at 131 k-points) on 16 vCPUs, summing to 39 min.", "BoltzTraP2, band interpolation and Boltzmann transport (40 atoms, 44 bands, 395 irreducible k-points): 7 s on 4 vCPUs (Intel Xeon).", "Together these used 10 vCPU-hours."]}}